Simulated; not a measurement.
{"formula": "Ti4V2Ga3", "space_group": "C2/m", "property": "magnetocrystalline anisotropy and orbital moments", "method": {"name": "r²SCAN with spin–orbit coupling, in the projected form, by second variation, summed by tetrahedra", "program": "dft", "known_error": "On 20 ferromagnetic metals in our tests, given their measured structures and orders, it had the measured easy direction for 16 and the anisotropy constant within a factor of two for 10, but another order can reverse its sign. r²SCAN has no unique form for spins that can tilt. On 60 random magnets with small cells, in the DFT code but with smearing, older PAW data and coarser k-meshes, the spin–orbit part in its multicollinear form, which we trust less, differed from the projected form's by a median of 21%, and had the other sign for 6. In the projected form, second variation came within 10% of self-consistent runs for 56 of the 58 of those that had both."}, "notes": ["These values belong to the calculated collinear order, which may well not be the real one, and another order would have others.", "In the calculated order, spins are opposed in all of the V–V pairs at 2.66 Å and in none at 3.21 Å. The real crystal's pattern can be another.", "The anisotropy is for 0 K, and includes the dipolar energy. We haven't tested the orbital moments against measurements.", "An element's sites are numbered as they come in the structure."], "caution": "The crystal's structure or ground state is in some doubt; see the notes after the results.", "structure": {"cell": {"a": 13.349, "b": 3.212, "c": 6.994, "beta": 111.32}, "sites": [["Ti", "4i", 0.2062, 0, 0.319], ["Ti", "4i", 0.4585, 0, 0.6665], ["V", "4i", 0.3307, 0, 0.007], ["Ga", "2a", 0, 0, 0], ["Ga", "4i", 0.1325, 0, 0.6685]], "relaxed_in": "r²SCAN", "starting_structure": "a calculated one from the Alexandria database"}, "values": {"anisotropy_constant_MJ_per_m3": 0.0053, "anisotropy_energy_meV_per_magnetic_atom": 0.0023, "easy_axis": "[0.60 0 1]", "hard_axis": "[−0.39 0 1]", "direction_is_clear_of_the_k_point_error": false, "orbital_moments_μB": {"spins along [0.60 0 1]": {"Ti1": -0.004, "Ti2": -0.002, "V": -0.019}, "spins along b": {"Ti1": -0.003, "Ti2": -0.008, "V": -0.02}}}, "ground_state": {"method": "r²SCAN", "program": "dft", "energy_above_hull_meV_per_atom": 106, "magnetic_order": "antiferromagnetic"}, "notes_on_the_results": {"notes": ["Spin–orbit coupling is added to the collinear state by second variation. In r²SCAN the spin moments within atomic spheres are Ti1 ±0.07, Ti2 ±0.30, V ±1.62 μB. The magnetic atoms are taken to be those of V.", "The easiest direction comes out as [0.60 0 1]. Spins along b cost 0.0023 meV per magnetic atom more, and along [−0.39 0 1], the hardest, 0.0251. The barrier between the first two is K = 0.0053 MJ/m³, to within about 0.0179 from the k-points and how they are summed. K is too near its error, so which direction is easier isn't settled.", "In meV per magnetic atom, the energy along b less that along [0.60 0 1] is made of +0.0102 from spin–orbit coupling in second variation with smearing, +0.0004 from removing the smearing and −0.0082 from the dipolar fields between the atoms (without a sample's shape). Half the change in each element's spin–orbit energy is Ti −0.0035, V +0.0001, Ga +0.0134. That splits what two elements cause together equally between them, and would add up to the first part if second order were exact.", "Orbital moments are means over a site's atoms, projected on orthogonalised (Löwdin) atomic orbitals, in second variation, and positive where parallel to the atom's spin.", "The dipolar part is summed over the spin density of the run without spin–orbit coupling. It leaves out each atom's field on itself, taking an atom to be all the points that lie nearest to it. With touching spheres as the atoms, it would be −0.0067 meV per magnetic atom, in place of −0.0082.", "In its projected form, r²SCAN sees the spin density only along the direction that is being tested, so a tilt of the spins away from that direction has no exchange field.", "The finest k-mesh has 2,304 points. The directions' energies are summed on it by tetrahedra, which have no smearing but converge more slowly with the k-mesh. The density, the spin and orbital moments and the elements' shares have a Gaussian smearing of 0.1 eV. The PAW data and the cutoff, of 429 eV, are the defaults of the DFT code.", "The remaining notes are on the crystal's structure and ground state.", "Only some starts reach its moments, and DFT often gives such a metal moments that the real one lacks, so this one's may not be real."]}, "run_times": {"this_property": ["r²SCAN single point (9 atoms, 288 k-points, spin-polarised): 37 s on 4 vCPUs (Intel Xeon).", "NumPy and SciPy, dipolar sum over the spin density: 4 s on 4 vCPUs (Intel Xeon).", "r²SCAN single point with force-theorem magnetic anisotropy, continued from the converged state (9 atoms, 288 k-points, 2,304-point k-mesh for the non-self-consistent bands, spin-polarised): 7.5 min on 4 vCPUs (Intel Xeon).", "Together these used 33 vCPU-minutes."]}}